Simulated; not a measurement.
{"formula": "SrAu2F12", "space_group": "P-4m2", "property": "Seebeck coefficient against doping and temperature", "of": {"carriers": "electrons"}, "method": {"name": "Boltzmann equation at a constant relaxation time, on HSE06's bands with spin–orbit coupling, as our own script fitted them to its levels and r²SCAN's", "program": "The DFT code and BoltzTraP2 26.3.1", "known_error": "In our only tests with gaps over 1 eV in r²SCAN, on three oxides and TiCoSb, whose gaps reach 2.2 eV, it fell short of all 14 measured coefficients, typically by a third."}, "notes": ["BoltzTraP2 interpolated the bands from 58 k-points that symmetry leaves distinct, and misses further points near the edges by about 1 meV.", "Each mass is that of one parabolic band with as many electrons and the same conductivity or Seebeck coefficient.", "The values without an axis are for grains of all orientations side by side.", "While one sign of carrier conducts, the coefficient depends on how the relaxation time changes with energy, and not on its length. The second set of values has scattering in proportion to the density of states, which in doped crystals missed measurements by more, nearly always falling short, and sometimes had the wrong sign.", "The highest power factor is sought among the dopings of 10¹⁷ to 10²¹ per cm³ that give the coefficient the carriers' own sign, and leave the Fermi level within 0.5 eV of the gap.", "Doping only moves the Fermi level in the static crystal's bands, which is crude at 10²¹ per cm³. Phonon drag and polarons are left out, and whether the crystal can be so doped or so heated isn't calculated.", "The remaining notes are on the crystal's structure and ground state.", "In our tests on compounds of Rh, Ir, Pd, Pt or Au with oxygen or a halogen, the gap in r²SCAN+rVV10 was typically 30 to 50% narrower than HSE06's, which may itself be too wide.", "With spin–orbit coupling a gap in r²SCAN+rVV10 is usually too narrow, so it needn't be nearer the real one than the gap without."], "values": {"net_doping_per_cm3": [1e+18, 1e+19, 1e+20, 1e+21], "seebeck_coefficient_microvolt_per_K": {"300 K": [-586, -389, -212, -91], "600 K": [-710, -512, -318, -144], "900 K": [-764, -566, -369, -178]}, "seebeck_coefficient_with_scattering_by_density_of_states_microvolt_per_K": {"300 K": [-494, -298, -120, -22], "600 K": [-610, -412, -220, -62], "900 K": [-682, -484, -288, -109]}, "seebeck_coefficient_by_axis_microvolt_per_K": {"a": {"300 K": [-586, -390, -212, -91], "600 K": [-713, -515, -321, -148], "900 K": [-767, -569, -372, -182]}, "c": {"300 K": [-585, -389, -211, -91], "600 K": [-706, -508, -314, -137], "900 K": [-760, -562, -364, -174]}}, "conductivity_over_relaxation_time_1e18_per_ohm_m_s": {"300 K": [0.016, 0.15, 1.5, 12], "600 K": [0.012, 0.12, 1.1, 9.3], "900 K": [0.0081, 0.081, 0.8, 6.9]}, "conductivity_over_relaxation_time_by_axis_1e18_per_ohm_m_s": {"a": {"300 K": [0.014, 0.14, 1.3, 11], "600 K": [0.01, 0.1, 1.0, 8.3], "900 K": [0.0073, 0.073, 0.72, 6.2]}, "c": {"300 K": [0.019, 0.19, 1.8, 15], "600 K": [0.014, 0.14, 1.4, 11], "900 K": [0.0097, 0.097, 0.95, 8.1]}}, "fermi_level_above_the_conduction_band_bottom_eV": {"300 K": [-0.11, -0.04, 0.02, 0.13], "600 K": [-0.29, -0.17, -0.05, 0.1], "900 K": [-0.51, -0.33, -0.15, 0.05]}, "conductivity_mass_in_electron_masses": {"300 K": [1.8, 1.8, 1.9, 2.3], "600 K": [2.4, 2.4, 2.5, 3.0], "900 K": [3.5, 3.5, 3.5, 4.1]}, "seebeck_mass_in_electron_masses": {"300 K": [2.0, 2.1, 2.3, 3.2], "600 K": [2.7, 2.7, 2.7, 2.9], "900 K": [2.7, 2.7, 2.7, 2.6]}, "highest_power_factor_over_relaxation_time_1e10_W_per_m_K2_s": {"300 K": 10, "600 K": 20, "900 K": 22}, "doping_at_that_power_factor_per_cm3": {"300 K": 7e+20, "600 K": 7e+20, "900 K": 9e+20}, "seebeck_coefficient_at_that_power_factor_microvolt_per_K": {"300 K": -107, "600 K": -165, "900 K": -185}, "gap_of_these_bands_eV": 3.8}, "structure": {"cell": {"a": 6.08, "c": 6.505}, "sites": [["Sr", "1a", 0, 0, 0], ["Au", "2g", 0, 0.5, 0.2587], ["F", "2g", 0, 0.5, 0.549], ["F", "2g", 0, 0.5, 0.9637], ["F", "8l", 0.2087, 0.2647, 0.2491]], "relaxed_in": "r²SCAN+rVV10", "starting_structure": "a guess, made by putting other elements into another crystal's structure, and relaxing or resizing it with learned potentials"}, "ground_state": {"method": "r²SCAN+rVV10", "program": "dft", "energy_above_hull_meV_per_atom": 0, "magnetic_order": "none"}, "notes_on_the_results": {"notes": ["The bands are r²SCAN's, corrected by a fit to HSE06's own levels at 36 k-points. Near the edges the fit misses a point that is left out of it by about 2 meV, on average.", "The bands have a gap of 3.80 eV, against a gap of 2.19 eV in r²SCAN with spin–orbit coupling.", "Within 0.3 eV of their bottom, the conduction bands have minima at M (one valley), at M (one valley, 0.06 eV higher) and at Γ (one valley, 0.10 eV higher). Valleys with a barrier of under 15 meV between them count as one."]}, "run_times": {"this_property": ["r²SCAN single point, 2 runs (15 atoms): 10 s (36 k-points) and 21 s (150 k-points) on 4 vCPUs (AMD EPYC).", "r²SCAN single point with band energies, 2 runs (15 atoms, 36 k-points): 19 s (bands at 22 k-points) and 23 s (bands at 46 k-points) on 4 vCPUs (AMD EPYC).", "r²SCAN+SOC single point with band energies, 4 runs (15 atoms, 36 k-points): from 11 s (bands at 6 k-points) to 34 s (bands at 64 k-points) on 16 vCPUs (AMD EPYC), summing to 76 s.", "Gaussian-process model of a hybrid's correction to the bands, 3 runs: 1 to 2 s each on 4 vCPUs (AMD EPYC), summing to 5 s.", "HSE06+SOC single point with band energies, 3 runs (15 atoms, 3×3×3 k-mesh, light settings): from 2.0 min (bands at 9 k-points) to 3.1 min (bands at 12 k-points) on 16 vCPUs (AMD EPYC), summing to 7.8 min.", "BoltzTraP2, band interpolation and Boltzmann transport (15 atoms, 20 bands, 58 irreducible k-points): 5 s on 4 vCPUs (AMD EPYC).", "BoltzTraP2, band interpolation and search for valleys (15 atoms, 20 bands, 58 irreducible k-points): 2 s on 4 vCPUs (AMD EPYC).", "Together these used 2.5 vCPU-hours."]}}